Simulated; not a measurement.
{"formula": "FrZnSbTe3", "space_group": "Cmcm", "property": "optical response and colour of a metal", "method": {"name": "r²SCAN+rVV10", "program": "dft", "known_error": "In our tests on 21 metals, its reflectance near 633 nm missed the measured one by 4 percentage points in the median, but by 19 to 28 in copper, TiN and AuAl₂, and in an earlier test by 38 in VN."}, "notes": ["The spectrum is that of independent particles, without local fields or spin–orbit coupling. The free electrons' damping isn't calculated, but taken as 0.1 eV. The transitions between bands are smeared by 0.1 eV, and their lifetimes, which would smooth peaks and dips, are left out.", "A reflectance is a flat surface's at normal incidence, and the colour is that of its mirror reflection in daylight. They and ε are means over polarisations. The film is free-standing and has that mean ε, and the sunlight is AM1.5G. The sphere is far smaller than the wavelength, and a value for a range is a mean over photon energy. The dip is the lowest clear local minimum from 390 to 750 nm, and its place is only rough.", "The remaining notes are on the crystal's structure and ground state.", "Nearly all the compounds of Fr from which the hull is built are copies of like elements' compounds, so a missing competing phase is likelier than usual."], "caution": "Some of these results are doubtful; see the notes after them.", "values": {"unscreened_plasma_energy_of_free_electrons_eV": null, "polarisation_of_plasmon_and_onset": "none, as they are those of the mean ε", "lowest_plasmon_eV": null, "interband_onset_eV": null, "reflectance_percent": {"450 nm": 39, "550 nm": 45, "633 nm": 41, "650 nm": 41}, "permittivity_at_633_nm": {"ε1": 12, "ε2": 4.4}, "dip_in_reflectance": {"wavelength_nm": 450, "reflectance_percent": 39}, "interband_ε2": {"0.5 eV": 17, "0.75 eV": 10, "1 eV": 6.6, "1.25 eV": 2.0, "1.5 eV": 8.0, "2 eV": 4.5, "3 eV": 12, "5 eV": 5.8}, "colour_CIELAB": {"L*": 72, "a*": -4, "b*": 5, "C*": 7}, "sunlight_absorbed_by_an_opaque_piece_percent": 60, "daylight_through_a_10_nm_film_percent": 35, "width_of_hyperbolic_range_eV": 0.0, "absorption_of_a_small_sphere_in_water_um2_per_um3": {"400 to 700 nm": 12, "700 to 1350 nm": 2.4}, "mean_interband_ε2_from_800_to_2500_nm": 7.8}, "structure": {"cell": {"a": 4.4, "b": 16.868, "c": 11.648}, "sites": [["Fr", "4c", 0, 0.2592, 0.25], ["Zn", "4c", 0, 0.5469, 0.25], ["Sb", "4a", 0, 0, 0], ["Te", "4c", 0, 0.9513, 0.25], ["Te", "8f", 0, 0.3777, 0.5511]], "relaxed_in": "r²SCAN+rVV10", "starting_structure": "a guess, made by putting other elements into another crystal's structure, with its cell estimated from like compounds, by learned potentials and a fit to DFT's volumes"}, "ground_state": {"method": "r²SCAN+rVV10", "program": "dft", "energy_above_hull_meV_per_atom": 0, "magnetic_order": "none"}, "notes_on_the_results": {"notes": ["In this method it is a semimetal, whose few free carriers depend on how the Fermi level is smeared. Their plasma energy comes out about 0.5 eV (0.2 along a, 0.1 along b and 0.9 along c), which is too rough to count as a value, and the plasmon gets none either.", "Up to 8 eV, the mean ε₂ of the transitions between bands has local peaks of 21 at 0.4 eV, 8.0 at 1.5 eV, 17 at 2.4 eV and 14 at 3.4 eV. It is already over 1 at 0.3 eV, the lowest energy that is looked at, so no onset is given.", "At 633 nm, by axis, ε is 24 + 1.0i along a, 14 + 0.37i along b and −0.80 + 12i along c. Depending on the polarisation, it reflects 44% along a, 33% along b and 46% along c, a contrast of 13 points.", "The absorption of a small sphere of it in water has no strong, clear peak between 0.5 and 5 eV, but rises to 73 μm² per μm³ by 5 eV. The sphere's plasmon needs ε₁ near −3.5 and a small ε₂.", "From 3.49 eV to 4.64 eV, ε₁ is negative for one polarisation and positive for another, and that is the widest of several such stretches. But to count as hyperbolic it has to be larger in size than ε₂ in both, and no such range is 0.05 eV wide. Within that stretch it comes nearest at 4.32 eV, where ε is −3.7 + 7.3i along a, −3.5 + 7.8i along b and 4.0 + 9.1i along c.", "The remaining notes are on the crystal's structure and ground state.", "The ground state's bands, in r²SCAN+rVV10, touch or overlap only slightly, and that functional can close a real gap."]}, "run_times": {"this_property": ["r²SCAN+rVV10 single point with independent-particle optics (12 atoms, 144 k-points, 114 empty bands, k·p interpolation between the k-points): 64 min on 16 vCPUs (Intel Xeon)."]}}